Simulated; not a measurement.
{"formula": "HfPd2Au4", "space_group": "C2/m", "property": "band gap", "method": {"name": "HSE06, without phonons or spin–orbit coupling", "program": "dft", "known_error": "In our tests HSE06 closed several narrow gaps, of up to 0.3 eV, and an optical one of 0.75 eV. A zero can also be false where the real crystal has a lower symmetry."}, "structure": {"cell": {"a": 9.341, "b": 3.962, "c": 6.48, "beta": 97.59}, "sites": [["Hf", "2a", 0, 0, 0], ["Pd", "4i", 0.4351, 0, 0.2823], ["Au", "4i", 0.1433, 0, 0.4249], ["Au", "4i", 0.285, 0, 0.8605]], "relaxed_in": "r²SCAN", "starting_structure": "a guess, made by putting other elements into another crystal's structure, and relaxing or resizing it with learned potentials"}, "values": {"band_gap_eV": 0.0, "band_gap_with_spin_orbit_eV": null}, "ground_state": {"method": "r²SCAN", "program": "dft", "energy_above_hull_meV_per_atom": 7, "band_gap_eV": 0.0, "band_gap_with_spin_orbit_eV": 0.0, "magnetic_order": "none"}, "notes_on_the_results": {"notes": ["HSE06 with spin–orbit coupling wasn't run, since so plain a metal would have no gap with it either."]}, "run_times": {"this_property": ["HSE06 single point with band energies (7 atoms, 162 k-points, bands at 10 k-points): 28 s on 16 vCPUs (AMD EPYC)."]}}